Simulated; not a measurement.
{"formula": "KNbOBr4", "space_group": "C2", "property": "orbital make-up of the electronic states", "method": {"name": "r²SCAN+rVV10, with Löwdin's projections of the states", "program": "our DFT code", "known_error": "In our tests on 61 crystals, our DFT code and VASP agreed within 0.05 eV on a centre and 1 point on a share nine times in ten, but another choice of orbitals often changes a share by 10 to 60% of itself, and typically moves a centre by 0.1 eV, or by 0.3 for an early metal's d and 0.7 for a metal's p."}, "notes": ["Our DFT code projects the states on free atoms' orbitals, made orthogonal by Löwdin's method, and our own script averages over energy, so counts and shares are approximate.", "A shell's centre is the mean energy of the middle 80% of its filled states, over all its element's atoms, and its marks are the means around their 10% and 90% points. Its count includes its share of the bonds, so a formally empty shell has one too.", "What a shell has below the lowest energy that is counted, as in the 2s bands of N, O and F, is left out, so its count can be short.", "Energies are from the valence-band top, and states are counted down to −12 eV, or −17 for K 3p. A shell may have gaps between its marks, so its centre is a mean and needn't be a level. Weight in a distant band can pull a mark far out, and the centre too.", "The shares of the highest filled and the lowest empty state are means over any states that are degenerate with them. Those within 0.3 eV can differ, since a flatter band nearby can outweigh that state.", "The rest of the states lies in shells that aren't named, such as most elements' outer s, or in no orbital, as between the atoms. Most metals' empty p shells aren't projected on, so their neighbours' counts and shares take in part of that weight.", "These states are calculated without spin–orbit coupling, which would split Br 4p.", "The remaining notes are on the crystal's structure and ground state.", "The gap of a halide in r²SCAN+rVV10 is typically 25 to 35% too narrow, by our tests."], "structure": {"cell": {"a": 13.173, "b": 4, "c": 7.527, "beta": 107.1}, "sites": [["K", "2a", 0, 0, 0], ["Nb", "2b", 0, 0.5642, 0.5], ["O", "2b", 0, 0.0046, 0.5], ["Br", "4c", 0.1412, 0.4952, 0.3326], ["Br", "4c", 0.1448, 0.4959, 0.8109]], "relaxed_in": "r²SCAN+rVV10", "starting_structure": "a calculated one, made by putting other elements into a structure from the Materials Project or the Crystallography Open Database and relaxing it with the learned potential PET-OMat"}, "values": {"filled_shells": {"K 3p": {"electrons_per_atom": 6.0, "centre_eV": -11.9, "lower_mark_eV": -12.0, "upper_mark_eV": -11.9}, "Nb 4d": {"electrons_per_atom": 3.0, "centre_eV": -3.08, "lower_mark_eV": -4.6, "upper_mark_eV": -1.5}, "O 2p": {"electrons_per_atom": 4.7, "centre_eV": -3.31, "lower_mark_eV": -4.9, "upper_mark_eV": -1.2}, "Br 4p": {"electrons_per_atom": 5.4, "centre_eV": -1.29, "lower_mark_eV": -3.0, "upper_mark_eV": -0.2}}, "shares_within_0.3_eV_of_the_valence_band_top_percent": {"Br 4p": 97, "O 2p": 1, "Nb 4d": 1, "the rest": 1}, "shares_within_0.3_eV_of_the_conduction_band_bottom_percent": {"Nb 4d": 72, "Br 4p": 24, "the rest": 4}, "shares_of_the_highest_filled_state_percent": {"Br 4p": 99, "Nb 4d": 1}, "shares_of_the_lowest_empty_state_percent": {"Nb 4d": 74, "Br 4p": 20, "the rest": 6}}, "ground_state": {"method": "r²SCAN+rVV10", "program": "our DFT code", "energy_above_hull_meV_per_atom": 0, "magnetic_order": "none"}, "notes_on_the_results": {"notes": ["The highest energy at which K 3p holds most of the states is −11.79 eV, and the next band begins 5.95 eV above that."]}, "run_times": {"this_property": ["Our DFT code, r²SCAN+rVV10 single point with density of states (7 atoms, 196 k-points, 1,800-point k-mesh for the density of states): 39 s on 16 vCPUs (AMD EPYC)."]}}